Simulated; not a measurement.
{"formula": "MgHf", "space_group": "Pmmn", "property": "electric field gradients and quadrupole couplings", "method": {"name": "r²SCAN", "program": "dft", "known_error": "In our tests on 74 crystals, 83 quadrupole couplings of various elements lay typically 10% from the measured ones, and within 25% four times in five, though small ones can be far off."}, "notes": ["The gradients are for atoms at rest. Vzz is the tensor's principal value of largest size. A coupling is the size of eQVzz/h, for the isotope's tabulated quadrupole moment Q (Stone, IAEA, INDC(NDS)-0833, 2021). A site's number counts its element's sites in the structure's order.", "Spin–orbit coupling is left out, which can move the gradients at and beside Hf. In our tests it moved some heavy elements' by next to nothing, and Bi's in Bi₂Se₃ by over half."], "caution": "Some of these results are doubtful; see the notes after them.", "values": {"sites": {"Mg1": {"Vzz_1e21_V_per_m2": -0.51, "asymmetry": 0.31, "Vzz_axis": "along c", "isotope": "25Mg", "quadrupole_coupling_size_MHz": 2.44, "highest_NQR_line_MHz": 0.717}, "Mg2": {"Vzz_1e21_V_per_m2": -0.58, "asymmetry": 0.38, "Vzz_axis": "along b", "isotope": "25Mg", "quadrupole_coupling_size_MHz": 2.81, "highest_NQR_line_MHz": 0.822}, "Hf1": {"Vzz_1e21_V_per_m2": 14.5, "asymmetry": 0.65, "isotope": "177Hf", "quadrupole_coupling_size_MHz": 1184, "highest_NQR_line_MHz": 243}, "Hf2": {"Vzz_1e21_V_per_m2": 12.5, "asymmetry": 0.32, "isotope": "177Hf", "quadrupole_coupling_size_MHz": 1021, "highest_NQR_line_MHz": 216}}}, "structure": {"origin_choice": 2, "cell": {"a": 3.114, "b": 5.139, "c": 11.165}, "sites": [["Mg", "2a", 0.25, 0.25, 0.0508], ["Mg", "2b", 0.25, 0.75, 0.2035], ["Hf", "2a", 0.25, 0.25, 0.5406], ["Hf", "2b", 0.25, 0.75, 0.6948]], "relaxed_in": "r²SCAN", "starting_structure": "a calculated one from the Open Quantum Materials Database"}, "ground_state": {"method": "r²SCAN", "program": "dft", "energy_above_hull_meV_per_atom": 42, "magnetic_order": "none"}, "notes_on_the_results": {"notes": ["At Hf1 and Hf2, a coarser mesh of k-points may change the gradient by up to a quarter, or by 0.04 × 10²¹ V/m² where it is small.", "The remaining notes are on the crystal's structure and ground state.", "The crystal lies 42 meV per atom above another structure of this formula, one from Alexandria in space group P4/nmm."]}, "run_times": {"this_property": ["r²SCAN single point with electric field gradients, 2 runs (8 atoms): 14 s (2,080 k-points) and 26 s (1,008 k-points) on 16 vCPUs."]}}